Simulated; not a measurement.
{"formula": "MgNiF6", "space_group": "R-3", "property": "Seebeck coefficient against doping and temperature", "of": {"carriers": "holes"}, "method": {"name": "Boltzmann equation at a constant relaxation time, on HSE06's bands with spin–orbit coupling", "program": "The DFT code and BoltzTraP2 26.3.1", "known_error": "In our only tests with gaps over 1 eV in r²SCAN, on three oxides and TiCoSb, whose gaps reach 2.2 eV, it fell short of all 14 measured coefficients, typically by a third. Our tests had bands that were fitted to HSE06's levels at fewer k-points."}, "notes": ["Each mass is that of one parabolic band with as many holes and the same conductivity or Seebeck coefficient.", "The values without an axis are for grains of all orientations side by side.", "While one sign of carrier conducts, the coefficient depends on how the relaxation time changes with energy, and not on its length. The second set of values has scattering in proportion to the density of states, which in doped crystals missed measurements by more, nearly always falling short, and sometimes had the wrong sign.", "Doping only moves the Fermi level in the static crystal's bands, which is crude at 10²¹ per cm³. Phonon drag and polarons are left out, and whether the crystal can be so doped or so heated isn't calculated.", "The remaining notes are on the crystal's structure and ground state.", "In a compound of low-spin Fe, Co or Ni without moments, the gap in r²SCAN+U can be too wide as well as too narrow."], "caution": "Some of these results are doubtful; see the notes after them.", "values": {"net_doping_per_cm3": [1e+18, 1e+19, 1e+20, 1e+21], "seebeck_coefficient_microvolt_per_K": {"300 K": [862, 663, 465, 265], "600 K": [912, 713, 515, 316], "900 K": [944, 746, 548, 349]}, "seebeck_coefficient_with_scattering_by_density_of_states_microvolt_per_K": {"300 K": [861, 663, 464, 265], "600 K": [909, 710, 512, 313], "900 K": [940, 741, 543, 344]}, "seebeck_coefficient_by_axis_microvolt_per_K": {"a": {"300 K": [866, 667, 469, 269], "600 K": [910, 712, 513, 314], "900 K": [942, 743, 545, 346]}, "c": {"300 K": [852, 654, 456, 256], "600 K": [915, 717, 518, 320], "900 K": [950, 752, 553, 355]}}, "conductivity_over_relaxation_time_1e18_per_ohm_m_s": {"300 K": [0.0028, 0.028, 0.28, 2.7], "600 K": [0.0019, 0.019, 0.19, 1.9], "900 K": [0.0015, 0.015, 0.15, 1.5]}, "conductivity_over_relaxation_time_by_axis_1e18_per_ohm_m_s": {"a": {"300 K": [0.0029, 0.029, 0.29, 2.8], "600 K": [0.002, 0.02, 0.2, 2.0], "900 K": [0.0015, 0.015, 0.15, 1.5]}, "c": {"300 K": [0.0025, 0.025, 0.25, 2.4], "600 K": [0.0017, 0.017, 0.17, 1.7], "900 K": [0.0014, 0.014, 0.14, 1.3]}}, "fermi_level_below_the_valence_band_top_eV": {"300 K": [-0.22, -0.16, -0.1, -0.03], "600 K": [-0.47, -0.35, -0.23, -0.11], "900 K": [-0.74, -0.56, -0.38, -0.2]}, "conductivity_mass_in_electron_masses": {"300 K": [10, 10, 10, 10], "600 K": [15, 15, 15, 15], "900 K": [19, 19, 19, 19]}, "seebeck_mass_in_electron_masses": {"300 K": [17, 17, 17, 17], "600 K": [13, 13, 13, 12], "900 K": [11, 11, 11, 11]}, "highest_power_factor_over_relaxation_time_1e10_W_per_m_K2_s": {"300 K": 19, "600 K": 19, "900 K": 18}, "doping_at_that_power_factor_per_cm3": {"300 K": 1e+21, "600 K": 1e+21, "900 K": 1e+21}, "seebeck_coefficient_at_that_power_factor_microvolt_per_K": {"300 K": 265, "600 K": 316, "900 K": 349}, "gap_of_these_bands_eV": 4.17}, "structure": {"cell": {"a": 4.831, "c": 13.021}, "sites": [["Mg", "3a", 0, 0, 0], ["Ni", "3b", 0, 0, 0.5], ["F", "18f", 0.0193, 0.3086, 0.5789]], "relaxed_in": "r²SCAN+U (U = 2.4 eV on Ni)", "starting_structure": "a calculated one from the Materials Project"}, "ground_state": {"method": "r²SCAN+U", "program": "dft", "energy_above_hull_meV_per_atom": 0, "magnetic_order": "none"}, "notes_on_the_results": {"notes": ["The holes are so heavy that they may hop rather than move in bands, which the calculation assumes.", "HSE06's levels were calculated at every k-point. A rough fit to them, from r²SCAN's bands, served only to choose the first of those k-points.", "The bands have a gap of 4.17 eV, against a gap of 2.13 eV in r²SCAN with spin–orbit coupling.", "Within 0.3 eV of their top, the valence bands have maxima at the zone-boundary point k = (0, 0.5, 1) (3 valleys), at a point near k = (0.56, −0.48, 0.23) (6 valleys, 0.09 eV lower), at the zone-boundary point k = (0, 0, 1.5) (one valley, 0.14 eV lower), at a point near k = (0.23, 0.45, 0.41) (6 valleys, 0.21 eV lower) and further off at other points. Here k is in the reciprocal axes of the conventional cell. Valleys with a barrier of under 15 meV between them count as one. Where two bands cross, the interpolation can make the crossing look like a valley.", "The sums count the calculated bands' states within 1.2 eV of the band edges, with BoltzTraP2's limit on the Fermi function's argument (fd._FD_XMAX) set to 60. For the second set, our script finds the mean squared velocity at each energy in bins of 0.005 meV, on up to eight randomly shifted k-meshes.", "BoltzTraP2 interpolated the bands from 105 k-points that symmetry leaves distinct, and misses further points near the edges by about 1 meV. As a check, the sums were repeated with those further points in the interpolation, with other random shifts. That changes the given tables of Seebeck coefficients and conductivities by 2% or less, with a coefficient's size taken as at least 86 μV/K and at most 500.", "The highest power factor is sought among the dopings of 10¹⁷ to 10²¹ per cm³ that give the coefficient the carriers' own sign, and leave the Fermi level within 0.5 eV of the gap. At 300, 600 and 900 K it is still rising at one of those limits."]}, "run_times": {"this_property": ["r²SCAN single point, 2 runs (8 atoms): 6 s (100 k-points) and 8 s (448 k-points) on 4 vCPUs (AMD EPYC).", "r²SCAN single point with band energies, 3 runs (8 atoms, 100 k-points): from 5 s (bands at 45 k-points) to 10 s (bands at 145 k-points) on 4 vCPUs (AMD EPYC), summing to 22 s.", "r²SCAN+SOC single point with band energies, 2 runs (8 atoms, 100 k-points): 5 s (bands at 78 k-points) and 6 s (bands at 46 k-points) on 16 vCPUs (AMD EPYC).", "r²SCAN+SOC single point with band energies, 2 runs (8 atoms, 100 k-points): 8 s (bands at 8 k-points) and 9 s (bands at 14 k-points) on 4 vCPUs (AMD EPYC).", "Gaussian-process model of a hybrid's correction to the bands, 5 runs: 1 to 3 s each on 4 vCPUs (AMD EPYC), summing to 10 s.", "HSE06+SOC single point with band energies, 4 runs (8 atoms, 4×4×4 k-mesh, light settings): from 36 s (bands at 25 k-points) to 50 s (bands at 20 k-points) on 16 vCPUs (AMD EPYC), summing to 2.9 min.", "HSE06+SOC single point with band energies, 2 runs (8 atoms, 4×4×4 k-mesh, light settings): 53 s (bands at 13 k-points) and 3.6 min (bands at 128 k-points) on 16 vCPUs (Intel Xeon).", "BoltzTraP2, band interpolation and Boltzmann transport, 2 runs (8 atoms, 12 bands): 22 s (105 irreducible k-points) and 25 s (141 irreducible k-points) on 4 vCPUs (AMD EPYC).", "BoltzTraP2, band interpolation and search for valleys (8 atoms, 12 bands, 105 irreducible k-points): 4 s on 4 vCPUs (AMD EPYC).", "Together these used 2.1 vCPU-hours."]}}